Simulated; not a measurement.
{"formula": "In2AlMoO6", "space_group": "R3", "property": "band gap", "method": {"name": "HSE06, without phonons or spin–orbit coupling", "program": "our DFT code", "known_error": "In our one test on a magnet of a 4d or 5d metal HSE06's gap was about 2 eV wider than the measured one, and in 44 magnetic insulators of 3d metals it missed by 0.7 eV on average."}, "notes": ["Whether the gap is direct is judged in the zone of the magnetic cell, which is twice as large as the crystal's primitive cell and folds its bands.", "HSE06 with spin–orbit coupling isn't set up here for magnets.", "Spin–orbit coupling, which is left out, may change this gap.", "An atomic sphere holds only a third to three quarters of a 4d or 5d ion's spin.", "The remaining notes are on the crystal's structure and ground state.", "In r²SCAN+U, our DFT code puts Mo₂O₃, of which our lists have no measured sample, 0.2 eV per Mo below a mixture of Mo and MoO₂, with the metal at its fitted energy. VASP, whose U acts on other orbitals, puts it 0.1 eV above. So the energy of a reaction in which trivalent Mo changes its valence is unsure by a few tenths of an eV per Mo, which can bear on the energy above the hull.", "The gap in r²SCAN+U may be too narrow, but a U on Mo or W can also open a gap in a crystal that is really a metal.", "r²SCAN+U can choose the wrong magnetic order, or give one to a crystal that really has none."], "caution": "Some of these results are doubtful; see the notes after them.", "values": {"band_gap_eV": 1.61, "gap_type": "indirect", "least_direct_gap_eV": 1.81, "band_gap_with_spin_orbit_eV": null, "sizes_of_the_largest_moments_within_atomic_spheres_μB": {"Mo": 1.73}}, "structure": {"cell": {"a": 5.308, "c": 13.938}, "sites": [["In", "3a", 0, 0, 0], ["In", "3a", 0, 0, 0.4982], ["Al", "3a", 0, 0, 0.7118], ["Mo", "3a", 0, 0, 0.2131], ["O", "9b", 0.0024, 0.3778, 0.4466], ["O", "9b", 0.061, 0.6882, 0.2873]], "relaxed_in": "r²SCAN+U (U = 2.7 eV on Mo)", "starting_structure": "a calculated one from the Alexandria database"}, "ground_state": {"method": "r²SCAN+U", "program": "our DFT code", "energy_above_hull_meV_per_atom": 61, "band_gap_eV": 1.61, "magnetic_order": "antiferromagnetic"}, "notes_on_the_results": {"notes": ["HSE06 can hold up moments and open a false gap in a compound of a 4d or 5d metal that is really a metal, as many ruthenates and molybdates are."]}, "run_times": {"this_property": ["Our DFT code, HSE06 single point, 2 runs (20 atoms, 32 k-points, spin-polarised): 33 to 34 s each on 16 vCPUs (AMD EPYC).", "Our DFT code, PBEsol+U single point (20 atoms, 12 k-points, spin-polarised): 13 s on 4 vCPUs (AMD EPYC).", "Together these used 19 vCPU-minutes."]}}